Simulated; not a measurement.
{"formula": "Ba2Ni(BO3)2", "space_group": "C2/m", "property": "lattice thermal conductivity", "of": {"temperature_K": 600}, "method": {"name": "the phonons' Boltzmann equation with three-phonon, four-phonon and isotope scattering but none by spins, and wave-like tunnelling between branches, on forces from r²SCAN+U", "program": "The DFT code, phono3py 4.13 and FourPhonon 1.3, with our own scripts for the force constants", "known_error": "In our test of r²SCAN near 300 K on 7 crystals with such strongly damped phonons, it was typically a factor of 1.4 from the measured value, and mostly too low. None of those was a metal or a magnet, or held hydrogen."}, "notes": ["The crystal is taken as perfectly ordered, and any mixing of its elements on one kind of site, as in a solid solution, would usually lower the conductivity, and greatly if their masses differ widely.", "The conductivity is a mean over directions, for the perfect lattice as it is at 0 K, whether or not that survives to this temperature.", "The force constants were fitted to the forces in 64 randomly displaced supercells, with Born charges found by perturbation theory with PBEsol+U, on the crystal as relaxed in that, with a U of 6.2 eV on Ni.", "The strongest bonds set the cubic forces' share, which says little of a loosely held atom.", "The carriers' medians are weighted by the heat that each mode carries, and that of the free path needn't be the product of the other two. These medians follow whichever modes still carry the heat, so more scattering can raise them.", "Branches are counted from the lowest at each wavevector.", "The phonons' mesh has 810 wavevectors, and a listed mode's share of the heat is that of all its equivalent wavevectors together. The modes nearest Γ also stand for the longer waves that the mesh misses, so their shares, and those of the lowest frequencies, depend on the mesh. The four-phonon rates are sampled at random, so the lifetime and share of a mode that is scattered mostly that way can be far off.", "Tunnelling between branches is in the conductivity, and is left out of the shares of the heat and of the medians.", "An element's sites are numbered in the order in which the structure lists them.", "The heat capacity and the diffusivity too are the vibrations' alone.", "Wavevectors q are in the reciprocal axes of the conventional cell.", "The remaining notes are on the crystal's structure and ground state.", "In our tests on oxides of divalent Mn or Ni, the gap in r²SCAN with a U was mostly too narrow, by up to 1.8 eV.", "r²SCAN+U can choose the wrong magnetic order, or give one to a crystal that really has none."], "caution": "Some of these results are doubtful; see the notes after them.", "values": {"conductivity_W_per_m_K": 1.5, "conductivity_by_axis_W_per_m_K": {"a": 1.8, "b": 1.7, "c": 1.2}, "principal_conductivities_W_per_m_K": [1.0, 1.7, 1.8], "isotopically_pure_conductivity_W_per_m_K": 1.5, "conductivity_in_100_nm_grains_W_per_m_K": 1.4, "conductivity_by_axis_within_one_100_nm_grain_W_per_m_K": {"a": 1.7, "b": 1.6, "c": 1.1}, "frequency_below_which_heat_is_carried_in_100_nm_grains_cm-1": {"50%": 69, "90%": 261}, "percent_of_heat_by_the_lowest_three_branches_in_100_nm_grains": 58, "lattice_thermal_diffusivity_mm2_per_s": 0.51, "isochoric_heat_capacity_MJ_per_m3_K": 2.93, "heat_carriers": {"median_free_path_nm": 3.7, "median_speed_km_per_s": 2.4, "median_lifetime_ps": 1.5, "percent_of_heat_capacity_that_carries_half_the_heat": 1.9}, "frequency_below_which_heat_is_carried_cm-1": {"50%": 64, "90%": 252}, "percent_of_heat_by_frequency_cm-1": {"0 to 50": 37, "50 to 100": 29, "100 to 150": 14, "150 to 200": 6, "200 to 250": 4, "250 to 300": 4, "300 to 350": 1, "350 to 400": 0, "over 400": 5}, "percent_of_heat_by_branch": {"1": 24, "2": 21, "3": 16, "4": 6, "5": 6, "6": 7, "7 to 33": 21}, "modes_that_carry_the_most_heat": [{"branch": 1, "at": "q = (1/5, 0, 0)", "equivalent_wavevectors": 2, "frequency_cm-1": 21, "speed_km_per_s": 3.0, "lifetime_ps": 15, "percent_of_heat": 1.8}, {"branch": 3, "at": "q = (0, 1/9, 1/9)", "equivalent_wavevectors": 4, "frequency_cm-1": 49, "speed_km_per_s": 5.5, "lifetime_ps": 2.8, "percent_of_heat": 1.8}, {"branch": 3, "at": "q = (0, 1/9, 0)", "equivalent_wavevectors": 2, "frequency_cm-1": 45, "speed_km_per_s": 5.7, "lifetime_ps": 3.7, "percent_of_heat": 1.5}, {"branch": 2, "at": "q = (1/5, 0, 0)", "equivalent_wavevectors": 2, "frequency_cm-1": 28, "speed_km_per_s": 3.4, "lifetime_ps": 9.6, "percent_of_heat": 1.5}, {"branch": 3, "at": "q = (0, 0, 1/9)", "equivalent_wavevectors": 2, "frequency_cm-1": 29, "speed_km_per_s": 4.2, "lifetime_ps": 6.5, "percent_of_heat": 1.3}, {"branch": 2, "at": "q = (0, 1/9, 1/9)", "equivalent_wavevectors": 4, "frequency_cm-1": 27, "speed_km_per_s": 3.6, "lifetime_ps": 4.7, "percent_of_heat": 1.3}, {"branch": 3, "at": "q = (1/5, 0, −1/9)", "equivalent_wavevectors": 2, "frequency_cm-1": 45, "speed_km_per_s": 5.6, "lifetime_ps": 3.2, "percent_of_heat": 1.3}, {"branch": 1, "at": "q = (1/5, 1/9, −1/9)", "equivalent_wavevectors": 4, "frequency_cm-1": 22, "speed_km_per_s": 3.0, "lifetime_ps": 6.5, "percent_of_heat": 1.2}], "heat_capacity_weighted_anharmonic_linewidth_percent_of_frequency": 6.0, "cubic_forces_at_classical_thermal_displacements_percent_of_harmonic": 21, "four_phonon_percent_of_heat_carrying_phonons_scattering": 28, "tunnelling_percent_of_conductivity": 27}, "structure": {"cell": {"a": 9.321, "b": 5.301, "c": 6.242, "beta": 117.97}, "sites": [["Ba", "4i", 0.218, 0, 0.6741], ["Ni", "2a", 0, 0, 0], ["B", "4i", 0.4189, 0, 0.2271], ["O", "4i", 0.2631, 0, 0.2012], ["O", "8j", -0.002, 0.2741, 0.2409]], "relaxed_in": "r²SCAN+U (U = 2.4 eV on Ni)", "starting_structure": "a calculated one from the Open Quantum Materials Database"}, "ground_state": {"method": "r²SCAN+U", "program": "dft", "energy_above_hull_meV_per_atom": 5, "magnetic_order": "antiferromagnetic"}, "notes_on_the_results": {"notes": ["The direction of the lowest principal value lies 1° from the normal to a and b.", "The forces are those of the antiferromagnetic state that was calculated, at 0 K. Its spins then have less symmetry than the crystal, so the fit averages the force constants over their domains, and misses the harmonic forces by 0.6%. Heat that the spins carry is left out, and so is their scattering of phonons. That scattering would lower the lattice's part, above all where the spins are disordered. In our test at 300 K, MnF₂, MnO and MnTe, and NiO and Fe₂O₃ with a U, came out at 0.7 to 1.4 times their measured conductivities, but Cr₂O₃ at 3.4 times.", "The conductivity would be 33% higher without four-phonon scattering, and 1% lower in the relaxation-time approximation.", "Our own correction for the longest sound waves, which phono3py's mesh samples poorly, gives 7% of the conductivity.", "The grains' walls are taken to scatter every phonon. The conductivity in grains includes 0.40 W/(m K) of tunnelling, which was calculated again with the walls' scattering added to the modes' widths. The values by axis within one grain include tunnelling.", "Tunnelling isn't calculated again for the mean values without four-phonon scattering and with one isotope of each element, but is held at 0.40 W/(m K).", "By the fitted force constants, the lowest optical mode at Γ is 65 cm⁻¹, with 56% of its kinetic energy on Ba and 39% on O (24% on O1 and 15% on O2); and the lowest mode of the waves that double the cell, at q = (0, 0, 1/2), is 44 cm⁻¹, moving the atoms mostly along b, with 71% of its kinetic energy on Ba and 25% on O (18% on O2). A mode can be low because its atoms are heavy, so these shares needn't show which atom is held most loosely.", "At 600 K its phonons are strongly damped. Heat then also shifts their frequencies, which is left out, and can change the value by a third or more.", "A separate calculation of its harmonic spectrum, by frozen waves, found no imaginary mode at its own wavevectors."]}, "run_times": {"this_property": ["Drawing of randomly displaced supercells: 3 s on 4 vCPUs (AMD EPYC).", "r²SCAN+U single point, 68 runs (spin-polarised): from 9 s (66 atoms, 4 k-points) to 64 s (110 atoms, 2×2×2 k-mesh) on 16 vCPUs (AMD EPYC), summing to 28 min.", "PBEsol+U single point (22 atoms, 36 k-points, spin-polarised): 14 s on 4 vCPUs (AMD EPYC).", "PBEsol+U single point (22 atoms, 144 k-points, spin-polarised): 12 s on 16 vCPUs (AMD EPYC).", "PBEsol+U relaxation (22 atoms, 36 k-points, spin-polarised, 7 steps): 16 s on 16 vCPUs (AMD EPYC).", "PBEsol+U single point with band energies, 2 runs (22 atoms, 144 k-points, spin-polarised): 24 s (bands at 29 k-points) and 28 s (bands at 147 k-points) on 16 vCPUs (AMD EPYC).", "PBEsol+U DFPT permittivity and Born charges with their ground state (22 atoms, 36 k-points, further k-points of its own for the field's response, spin-polarised): 57 s on 16 vCPUs (AMD EPYC).", "phono3py and FourPhonon, phonon Boltzmann transport with three-phonon scattering and randomly sampled four-phonon processes, after a fit of force constants to given forces (11 atoms, 810 three-phonon q-points): 8.6 min on 16 vCPUs (AMD EPYC).", "Together these used 11 vCPU-hours."]}}